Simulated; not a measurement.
{"formula": "Ni2Pt", "space_group": "Pnma", "property": "band gap", "method": {"name": "HSE06, without phonons or spin–orbit coupling", "program": "dft", "known_error": "In our tests HSE06 closed several narrow gaps, of up to 0.3 eV, and an optical one of 0.75 eV. A zero can also be false where the real crystal has a lower symmetry."}, "notes": ["The remaining notes are on the crystal's structure and ground state.", "r²SCAN can give a metal moments that are too large, or that the real one lacks, and can choose the wrong order."], "structure": {"cell": {"a": 5.182, "b": 2.656, "c": 10.896}, "sites": [["Ni", "4c", 0.1163, 0.25, 0.2506], ["Ni", "4c", 0.1318, 0.25, 0.5881], ["Pt", "4c", 0.1395, 0.25, 0.9114]], "relaxed_in": "r²SCAN", "starting_structure": "a calculated one from the Alexandria database"}, "values": {"band_gap_eV": 0.0}, "ground_state": {"method": "r²SCAN", "program": "dft", "energy_above_hull_meV_per_atom": 23, "band_gap_eV": 0.0, "band_gap_with_spin_orbit_eV": 0.0, "magnetic_order": "ferromagnetic"}, "notes_on_the_results": {"notes": ["Neither spin has a gap at the Fermi level in HSE06.", "The remaining notes are on the crystal's structure and ground state.", "Another structure of this formula, one from Alexandria in space group Cmcm, lies 17 meV per atom below the crystal."]}, "run_times": {"this_property": ["HSE06 single point with band energies (12 atoms, 120 k-points, bands at 14 k-points, spin-polarised): 3.1 min on 16 vCPUs (Intel Xeon).", "HSE06 single point (12 atoms, 120 k-points, spin-polarised): 2.3 min on 16 vCPUs (Intel Xeon).", "Together these used 87 vCPU-minutes."]}}